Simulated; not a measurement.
{"formula": "SrAu3Ga3", "space_group": "Pmmn", "property": "Mössbauer parameters", "of": {"nucleus": "197Au"}, "method": {"name": "r²SCAN", "program": "dft", "known_error": "Those of linear gold(I) were 11 to 38% too small, and those of square-planar gold(III) up to 1.9 mm/s off, most of all where the measured one is near zero."}, "notes": ["Spin–orbit coupling is left out, which can move the gradients at and beside Au. In our tests it moved some heavy elements' by next to nothing, and Bi's in Bi₂Se₃ by over half.", "The line was fitted to shifts from −1.47 to +2.45 mm/s, so one outside that range may be further off."], "values": {"sites": {"Au1": {"isomer_shift_mm_per_s": null, "quadrupole_splitting_mm_per_s": 1.98, "Vzz_1e21_V_per_m2": 17.9, "asymmetry": 0.5, "Vzz_axis": "along c (towards a neighbouring Ga)"}, "Au2": {"isomer_shift_mm_per_s": null, "quadrupole_splitting_mm_per_s": 2.2, "Vzz_1e21_V_per_m2": 19.9, "asymmetry": 0.52, "Vzz_axis": "at 87° to its shortest bond (to Ga)"}}}, "structure": {"origin_choice": 2, "cell": {"a": 4.436, "b": 7.248, "c": 8.738}, "sites": [["Sr", "2a", 0.25, 0.25, 0.2459], ["Au", "2b", 0.25, 0.75, 0.4417], ["Au", "4e", 0.25, 0.0308, 0.8996], ["Ga", "2b", 0.25, 0.75, 0.1136], ["Ga", "4e", 0.25, 0.0575, 0.6083]], "relaxed_in": "r²SCAN", "starting_structure": "a guess, made by putting other elements into another crystal's structure, and relaxing or resizing it with learned potentials"}, "ground_state": {"method": "r²SCAN", "program": "dft", "energy_above_hull_meV_per_atom": 0, "magnetic_order": "none"}, "notes_on_the_results": {"notes": ["The parameters are for atoms at rest. Velocities are for the γ ray of 77.3 keV. The splitting has the sign of eQVzz, for the ground level's tabulated quadrupole moment Q of +547 mb (Stone, IAEA, INDC(NDS)-0833, 2021). A site's number counts its element's sites in the structure's order.", "At Au1 the isomer shift comes out as +3.96 mm/s.", "At Au2 the isomer shift comes out as +3.86 mm/s.", "By Löwdin's projections in the DFT code, Au1's d orbitals hold 9.54 electrons, and dxy + dx²−y² − (dxz + dyz)/2 − dz² is −0.06, with z along the axis of Vzz; Au2's d orbitals hold 9.63 electrons, and dxy + dx²−y² − (dxz + dyz)/2 − dz² is −0.03, with z along the axis of Vzz. These counts move charge from anions to cations, so they compare only between sites with like neighbours, and to about 0.03 electron. A positive imbalance makes Vzz more positive, but uneven p orbitals, which aren't counted, often outweigh it.", "The isomer shift is against a source in Pt, from the density at the nucleus by a straight line that is fitted to the measured shifts of 12 sites. It misses those by nearly a fifth of their range, so the shift isn't given as a value."]}, "run_times": {"this_property": ["r²SCAN single point with electric field gradients (14 atoms, 700 k-points): 2.8 min on 4 vCPUs (Intel Xeon).", "r²SCAN single point with electric field gradients on a coarser k-mesh as a check (14 atoms, 320 k-points): 92 s on 4 vCPUs (Intel Xeon).", "r²SCAN single point (14 atoms, 320 k-points): 24 s on 16 vCPUs (AMD EPYC).", "Together these used 24 vCPU-minutes."]}}